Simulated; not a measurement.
{"formula": "Mg5PdIn2Ga2", "space_group": "P4/mbm", "property": "relaxed structure and formation energy", "method": {"name": "r²SCAN", "program": "dft", "known_error": "On alloys and other crystals with few anions or none in our tests, it missed measured formation enthalpies by 0.05 eV per atom and volumes by 1.5% on average. Its competing phases and elements may have used any of our builds. Put on one zero, their energies agreed within 0.13 meV per atom in nine of ten, but about one magnetic run in fifty ended in another state."}, "notes": ["A learned potential took the relaxation's first steps, and DFT finished it. No distortion of lower symmetry was looked for, except any that an order of spins or orbitals brings, so the crystal may be unstable against one.", "The hull is built from a list of measured and predicted phases of these elements, in the same method. Most of those were relaxed by a learned potential and then loosely by DFT, which in a few left the potential's cell as it was.", "In our tests the cohesive energies of 22 transition metals missed by 0.4 eV per atom on average, and a compound carries its elements' errors in proportion.", "The states at the Fermi level are averaged over about 0.1 eV.", "A label such as Mg1 counts that element's sites, in the structure's order.", "Our list of phases has no other structure of this formula, so none was compared."], "values": {"formation_energy_eV_per_atom": -0.214, "energy_above_hull_meV_per_atom": 77, "cohesive_energy_eV_per_atom": 2.53, "band_gap_eV": 0.0, "states_at_fermi_level_per_eV_per_atom": 0.33, "unenhanced_sommerfeld_coefficient_mJ_per_K2_per_mol_of_atoms": 0.77, "density_g_per_cm3": 4.79, "volume_Å3_per_atom": 20.71, "magnetic_order": "none", "dimensions_of_bonding": 3, "is_polar": false, "nearest_neighbours_Å": {"Mg–Pd": 2.72, "Mg–Ga": 2.75, "In–Ga": 2.85}, "neighbours": {"Mg1": "4 Ga at 2.75 Å, 2 Mg at 3.05 Å and 4 In at 3.46 Å", "Mg2": "2 Pd at 2.72 Å, 2 Ga at 2.81 Å, 4 Mg (2 at 3.05 and 2 at 3.19 Å) and 2 In at 3.28 Å", "Pd": "8 Mg at 2.72 Å and 2 Pd at 3.05 Å", "In": "1 Ga at 2.85 Å, 2 In at 3.05 Å and 6 Mg (4 at 3.28 and 2 at 3.46 Å)", "Ga": "6 Mg (2 at 2.75 and 4 at 2.81 Å), 1 In at 2.85 Å and 2 Ga at 3.05 Å"}, "lowest_mixture_of_other_formulas": [{"formula": "MgIn", "space_group": "P4/mmm", "share_of_atoms": 0.4, "formation_energy_eV_per_atom": -0.136, "structure_is_from": "the Materials Project"}, {"formula": "Mg2PdGa", "space_group": "P6_3/mmc", "share_of_atoms": 0.4, "formation_energy_eV_per_atom": -0.504, "structure_is_from": "OQMD"}, {"formula": "MgGa", "space_group": "Cmcm", "share_of_atoms": 0.2, "formation_energy_eV_per_atom": -0.173, "structure_is_by_analogy": true}], "energy_above_that_mixture_meV_per_atom": 77}, "structure": {"cell": {"a": 11.659, "c": 3.046}, "sites": [["Mg", "2c", 0, 0.5, 0.5], ["Mg", "8j", 0.0298, 0.1909, 0.5], ["Pd", "2a", 0, 0, 0], ["In", "4g", 0.1884, 0.6884, 0], ["Ga", "4g", 0.3611, 0.8611, 0]], "relaxed_in": "r²SCAN", "before_relaxation": {"source": "a calculated one from the Alexandria database", "space_group": "P4/mbm", "cell": {"a": 11.743, "c": 3.098}, "sites": [["Mg", "2c", 0, 0.5, 0.5], ["Mg", "8j", 0.0322, 0.1896, 0.5], ["Pd", "2a", 0, 0, 0], ["In", "4g", 0.1843, 0.6843, 0], ["Ga", "4g", 0.3594, 0.8594, 0]]}}, "notes_on_the_results": {"notes": ["The formation energy is relative to hcp Mg, fcc Pd (ferromagnetic in r²SCAN, unlike the real metal; the moments lower that metal by about 10 meV per Pd atom), tetragonal In and α-Ga.", "No moments survive from a start with parallel spins."]}, "run_times": {"relaxation_and_ground_state": ["The learned potential PET-MAD, first guess at the structure, which DFT may not use (20 atoms): 10 s on 4 vCPUs (AMD EPYC).", "r²SCAN single point, 2 runs (20 atoms): 35 s (108 k-points, light settings) and 40 s (20 k-points, spin-polarised) on 4 vCPUs (Intel Xeon).", "r²SCAN single point, 2 runs (20 atoms): 7 s (108 k-points, spin-polarised, light settings) and 24 s (198 k-points) on 16 vCPUs.", "r²SCAN relaxation (20 atoms, 108 k-points, 5 steps): 18 s on 16 vCPUs (Intel Xeon).", "r²SCAN single point with band energies (20 atoms, 112 k-points, bands at 83 k-points): 11 s on 16 vCPUs (AMD EPYC).", "Together these used 22 vCPU-minutes."]}}